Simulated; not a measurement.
{"formula": "MgNiIn4", "space_group": "Cmcm", "property": "electric field gradients and quadrupole couplings", "method": {"name": "r²SCAN", "program": "our DFT code", "known_error": "In our tests on 74 crystals, 83 quadrupole couplings of various elements lay typically 10% from the measured ones, and within 25% four times in five, though small ones can be far off."}, "notes": ["The gradients are for atoms at rest. Vzz is the tensor's principal value of largest size. A coupling is the size of eQVzz/h, for the isotope's tabulated quadrupole moment Q (Stone, IAEA, INDC(NDS)-0833, 2021). A site's number counts its element's sites in the structure's order.", "Spin–orbit coupling is left out, which can move the gradients at and beside In. In our tests it moved some heavy elements' by next to nothing, and Bi's in Bi₂Se₃ by over half.", "The gradient at Ni is less sure than the known error says. In our repeats of gradients over 0.3 × 10²¹ V/m² that passed our other checks, our DFT code's and VASP's sizes differed by over a quarter at 17 of 48 sites of Ni and 12 of 44 of Ir, against 4% of all others."], "caution": "Some of these results are doubtful; see the notes after them.", "values": {"sites": {"Mg": {"Vzz_1e21_V_per_m2": 1.54, "asymmetry": 0.04, "isotope": "25Mg", "quadrupole_coupling_size_MHz": 7.39, "highest_NQR_line_MHz": 2.22}, "Ni": {"Vzz_1e21_V_per_m2": -0.88, "asymmetry": 0.67, "isotope": "61Ni", "quadrupole_coupling_size_MHz": 3.44, "highest_NQR_line_MHz": 1.85}, "In1": {"Vzz_1e21_V_per_m2": -12.0, "asymmetry": 0.58, "Vzz_axis": "at 16° to its shortest bond (to In)", "isotope": "115In", "quadrupole_coupling_size_MHz": 224, "highest_NQR_line_MHz": 36.4}, "In2": {"Vzz_1e21_V_per_m2": -12.5, "asymmetry": 0.19, "Vzz_axis": "along b (towards a neighbouring Ni)", "isotope": "115In", "quadrupole_coupling_size_MHz": 234, "highest_NQR_line_MHz": 38.8}, "In3": {"Vzz_1e21_V_per_m2": -5.69, "asymmetry": 0.94, "Vzz_axis": "along c", "isotope": "115In", "quadrupole_coupling_size_MHz": 106, "highest_NQR_line_MHz": 16.4}}}, "structure": {"cell": {"a": 4.194, "b": 15.53, "c": 7.923}, "sites": [["Mg", "4c", 0, 0.3623, 0.25], ["Ni", "4c", 0, 0.7386, 0.25], ["In", "4a", 0, 0, 0], ["In", "4c", 0, 0.5667, 0.25], ["In", "8f", 0, 0.1869, 0.0519]], "relaxed_in": "r²SCAN", "starting_structure": "a guess, made by putting other elements into another crystal's structure, and relaxing or resizing it with learned potentials"}, "ground_state": {"method": "r²SCAN", "program": "our DFT code", "energy_above_hull_meV_per_atom": 46, "magnetic_order": "none"}, "notes_on_the_results": {"notes": ["By Löwdin's projections, In1's p orbital along the axis of Vzz holds 0.75 electrons, and the two across it 0.67 each on average; In2's p orbital along the axis of Vzz holds 0.88 electrons, and the two across it 0.62 each on average; In3's p orbital along the axis of Vzz holds 0.89 electrons, and the two across it 0.76 each on average. These counts move charge from anions to cations, so they compare only between sites with like neighbours, and to about 0.03 electron. In our tests such counts followed large changes of a gradient, but not always those of about 10%.", "At Mg and Ni, a coarser mesh of k-points may change the gradient by up to a quarter, or by 0.04 × 10²¹ V/m² where it is small.", "Where the asymmetry is near 1, Vzz's sign and axis say little.", "The remaining notes are on the crystal's structure and ground state.", "Another structure of this formula, one from Alexandria in space group I4/mcm, lies 11 meV per atom below the crystal."]}, "run_times": {"this_property": ["Our DFT code, r²SCAN single point with electric field gradients, 2 runs (12 atoms): 16 s (400 k-points) and 40 s (750 k-points) on 16 vCPUs (Intel Xeon).", "Our DFT code, r²SCAN single point (12 atoms, 400 k-points): 22 s on 16 vCPUs (Intel Xeon).", "Together these used 21 vCPU-minutes."]}}